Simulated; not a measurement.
{"formula": "NaAg2EuF8", "space_group": "I422", "property": "magnetic ground state among collinear orders", "method": {"name": "r²SCAN", "program": "dft", "known_error": "On compounds whose moments are Eu's in our tests, it told rightly whether a magnet has a net moment or is an antiferromagnet in 40 of 65, gave a net moment to 25 of the 51 antiferromagnets, and gave moments to all 6 that have no magnetic order. Its competing phases and elements may have used any of our builds. Put on one zero, their energies agreed within 0.13 meV per atom in nine of ten, but about one magnetic run in fifty ended in another state."}, "notes": ["The moments are spins alone, and a site's is that within a sphere whose radius is about 0.4 of its atom's shortest bond.", "r²SCAN puts Eu's filled 4f levels too high, which narrows the gap of a compound of divalent Eu or closes it, and its volume can be 5% too small. It also binds trivalent Eu too weakly, by about 0.6 eV for each Eu atom beyond its usual error, in our test against measurement.", "Beside the open 4f shell of trivalent Ce, Eu or Yb, the gap in r²SCAN usually opens at the 4f levels, and was 4 to 8 times too narrow in our tests on five oxides."], "caution": "Some of these results are doubtful; see the notes after them.", "structure": {"cell": {"a": 5.511, "c": 10.918}, "sites": [["Na", "2a", 0, 0, 0], ["Ag", "4d", 0, 0.5, 0.25], ["Eu", "2b", 0, 0, 0.5], ["F", "16k", 0.1886, 0.2977, 0.6182]], "relaxed_in": "r²SCAN", "starting_structure": "a calculated one, made by putting other elements into a structure from the Materials Project or the Crystallography Open Database and relaxing it with the learned potential PET-OMat"}, "values": {"magnetic_order": "ferromagnetic", "kind_of_order_is_decided_in_this_method": false, "net_moment_μB_per_formula_unit": 8.0, "magnetisation_T": 0.56, "site_moments_μB": {"Ag": 0.57, "Eu": 5.96, "F": 0.09}, "list_of_orders": [{"order": "parallel spins", "energy_meV_per_magnetic_atom": 0}, {"order": "spins opposed in half of the Ag–Ag pairs at 3.90 Å and half at 5.46 Å", "energy_meV_per_magnetic_atom": 0.7}, {"order": "spins opposed in none of the Ag–Ag pairs at 3.90 Å and all at 5.46 Å", "energy_meV_per_magnetic_atom": 1.1}, {"order": "spins opposed in half of the Ag–Ag pairs at 3.90 Å and none at 5.46 Å", "energy_meV_per_magnetic_atom": 1.9}, {"order": "spins opposed in all of the Ag–Ag pairs at 3.90 Å and none at 5.46 Å", "energy_meV_per_magnetic_atom": 2.2}, {"order": "Ag opposed to Eu", "energy_meV_per_magnetic_atom": 6.4}]}, "ground_state": {"method": "r²SCAN", "program": "dft", "energy_above_hull_meV_per_atom": 0}, "notes_on_the_results": {"notes": ["By their coarse meshes of k-points, the list's energies can be several meV off.", "Its Eu has a moment of about 6 μB, which marks it as trivalent, or nearly so. The real trivalent ion has no moment in its ground state, since its orbital moment, which is left out here, cancels its spin. r²SCAN also puts its one empty majority-spin 4f level at or just above the Fermi level, which closes any real gap or makes it far too narrow.", "The magnetic order is undecided, since the lowest states are too close to rank with confidence. One of them has opposed spins and no net moment, and the values are for another.", "This is the lowest state found from ten collinear starts. The list's distances and energies, per Ag or Eu atom, are from rougher runs with fewer k-points, on the structure relaxed from parallel spins. With the full k-points, and relaxed only where that promised a gain, the best other state lies 0.7 meV per Ag or Eu atom higher. In the rougher runs, an opposed order at +3.6 meV per Ag or Eu atom has a gap in r²SCAN that is 0.14 eV narrower than parallel spins'. The list leaves out further states, from +1.9 up."]}}